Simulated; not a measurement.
{"formula": "PbSbO2I", "space_group": "Cmcm", "property": "spin–orbit splittings at the band edges", "method": {"name": "r²SCAN with spin–orbit coupling", "program": "dft", "known_error": "In our tests on 11 semiconductors with no atom heavier than tellurium, r²SCAN's split-off energies were typically 5% under the measured ones (in Carrier and Wei, arXiv:cond-mat/0403409), while its gaps are usually too narrow, and its spin splittings have had only one test against measurement (Sakano et al., arXiv:1205.3005)."}, "notes": ["The bands, and so the gap, were made self-consistent with spin–orbit coupling, with no atom moved.", "The crystal has an inversion, which with time reversal keeps every level twofold, so no band's spins are split.", "Coordinates of k are in the reciprocal axes of the conventional cell.", "The remaining notes are on the crystal's structure and ground state.", "The gap in r²SCAN is typically 20 to 30% too narrow, by our tests.", "With spin–orbit coupling a gap in r²SCAN is usually too narrow, so it needn't be nearer the real one than the gap without."], "structure": {"cell": {"a": 5.803, "b": 13.757, "c": 5.566}, "sites": [["Pb", "4c", 0, 0.1014, 0.25], ["Sb", "4c", 0, 0.4305, 0.25], ["O", "8e", 0.2787, 0, 0], ["I", "4c", 0, 0.7562, 0.25]], "relaxed_in": "r²SCAN", "starting_structure": "a calculated one from the Open Quantum Materials Database"}, "values": {"r²SCAN_gap_without_the_coupling_eV": 2.1, "r²SCAN_gap_with_the_coupling_eV": 1.91, "valence_top_at": "near k = (0, 1, 0.35)", "conduction_bottom_at": "Γ", "valence_spin_splitting_meV": 0, "valence_spin_splitting_coefficient_α_eV_Å": 0, "conduction_spin_splitting_meV": 0, "conduction_spin_splitting_coefficient_α_eV_Å": 0}, "measured": ["Measured on PbSbO2I (alloy, I4/mmm): band gap 2.48 eV (UV/Vis diffuse reflectance)."], "ground_state": {"method": "r²SCAN", "program": "dft", "energy_above_hull_meV_per_atom": 0, "magnetic_order": "none"}, "notes_on_the_results": {"notes": ["Without the coupling, neither edge is a threefold level that lies clear of the other bands, so no split-off energy is given."]}, "run_times": {"this_property": ["r²SCAN+SOC single point with band energies (10 atoms, 48 k-points, with a search for the band edges over many further k-points): 12 s on 16 vCPUs (Intel Xeon)."]}}